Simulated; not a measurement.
{"material": "amorphous Al₀.₈Ga₀.₂O₁.₅ on Si", "family": "amorphous insulators on silicon, germanium and other cubic channels", "design": {"channel": "Si", "host": "Al", "guest": "Ga", "share": 0.2, "nitrogen": 0}, "what": "one periodic stack of amorphous Al₀.₈Ga₀.₂O₁.₅ and Si(001), with two interfaces", "formula": "Al43Ga11O97Si88", "method": "A stack is periodic, with two abrupt interfaces on Si(001), and has no native oxide, interlayer, hydrogen or fixed charge. The insulator has just enough extra anions to take the electrons of the faces' cut bonds. The insulator was melted and quenched between the faces by the learned potential PET-MAD, with every mass set to 25 u, under restraints that keep the channel whole, its back bonds free of anions, the anions apart and the film unpolarised. Then r²SCAN relaxed it for up to about eight steps at one k-point, with the channel's inner planes held, and lined up the two sides by the potentials at their atoms. The insulator's edges are medians over 6 cells of the glass alone, which PET-MAD quenched and r²SCAN relaxed. They are from PBE0 with 1/ε∞ of exact exchange, in one snapshot of PET-MAD's zero-point and 300 K vibrations. The channel's edges are HSE06's at r²SCAN's lattice, with the valence edge raised as spin–orbit coupling raises r²SCAN's. The code is our DFT code, but for the channel's lattice and spin–orbit shift and the glass's ε∞, which are VASP's.", "check_against_measurements": {"summary": "This method failed its check, against internal photoemission from one group on 12 channels and photoemission from seven groups on silicon. Between channels, a change in the insulator's conduction edge over the channel's valence edge was 0.68 eV off (root mean square), where 0.5 was allowed and predicting no change gives 0.70. A change of insulator was 0.69 eV off for electrons, against 0.64, and 0.87 for holes, against 0.92. Without silica, both were about twice as far off as predicting no change. Against internal photoemission, the conduction edges of insulators other than silica lay 0.5 eV too low on silicon, on average, and 0.5 eV too high on germanium. Barriers for holes were 0.7 eV too high on average, and Al₂O₃'s and HfO₂'s on silicon 0.9 to 2.3 eV too high. Nine of the alloy channels weren't compared, SiGe among them. The channel's gap, which the barrier for electrons subtracts, is unchecked, as are the density, the permittivity and the bonds.", "properties": {}}, "caveats": ["The potential feels no long-range field, and it sets where the ions near the interface end up, and so the interface's dipole. Melting eight pairs again in r²SCAN moved their mean barriers by up to 0.7 eV, and the standard errors leave that out.", "A stack has a gap if r²SCAN gives it over 0.3 eV at its one k-point. The others are averaged in, and the mean is unsound if they are the majority.", "By our own rule, a cell is partly crystallised if its cations' strongest Bragg peak is over half a perfect crystal's. Glassy ones have 0.15 to 0.4 of it, and some lie between.", "The hybrid's gaps of these glasses can miss those of real films by about 2 eV either way. Silica's is 9.9 eV against a measured 8.9 (Afanas'ev and Stesmans, 2000)."], "why_null": "On silicon, melts by this potential put the conduction edges of Al₂O₃, AlN and ZrO₂ 0.9 to 1.7 eV below those from internal photoemission, so such melts' barriers are left null where the cations are mostly Al or mostly Zr.", "against_photoemission": "This very pair wasn't compared. In the check's Al₂O₃ on Si, the insulator's conduction edge over the channel's valence edge is 1.37 eV below the median of 4 series of measurements (whose values span 0.6 eV), and the barrier for holes is 1.87 eV above the median of 6 series of measurements (whose values span 1.0 eV). This design may miss by another amount.", "this_stack": {"electron_barrier_ev": null, "hole_barrier_ev": null, "r2scan_gap_at_one_k_point_ev": 0.318}, "mean_of_all_stacks": {"electron_barrier_ev": null, "hole_barrier_ev": null, "percent_with_a_gap": 70.0}, "partly_crystallised": false, "strongest_bragg_peak_of_the_cations": 0.174, "mean_atom_of_the_channel_faces": {"bonds_to_insulator_anions": 2.062, "bonds_to_insulator_cations": 0.0, "bonds_along_the_face": 0.0, "share_with_under_four_bonds": 0.0}, "largest_force_left_ev_angstrom": 0.089, "quench_ps": 14.4, "structure_from_learned_potential": {"lattice_angstrom": [[10.88, 0.0, 0.0], [0.0, 10.88, 0.0], [0.0, 0.0, 31.112]], "sites_fractional": [["Si", 0.0193, 0.0156, 0.4314], ["Si", 0.2263, 0.2265, 0.4327], ["Si", 0.9932, 0.4647, 0.439], ["Si", 0.265, 0.764, 0.434], ["Si", 0.4763, 0.9712, 0.4406], ["Si", 0.7816, 0.2557, 0.4391], ["Si", 0.5152, 0.5079, 0.4364], ["Si", 0.7128, 0.728, 0.4465], ["Si", 0.1253, 0.3711, 0.3891], ["Si", 0.3797, 0.1201, 0.395], ["Si", 0.1257, 0.8706, 0.3904], ["Si", 0.3756, 0.6194, 0.3927], ["Si", 0.6295, 0.3648, 0.3963], ["Si", 0.8755, 0.1216, 0.3894], ["Si", 0.6236, 0.8708, 0.3962], ["Si", 0.8768, 0.6263, 0.4027], ["Si", 0.9983, 0.2485, 0.347], ["Si", 0.2515, 0.0009, 0.3493], ["Si", 0.9937, 0.7445, 0.3517], ["Si", 0.2505, 0.4999, 0.3488], ["Si", 0.5011, 0.2481, 0.3511], ["Si", 0.7453, 0.9949, 0.3503], ["Si", 0.5, 0.7492, 0.3501], ["Si", 0.7534, 0.5006, 0.3535], ["Si", 0.125, 0.125, 0.306], ["Si", 0.375, 0.375, 0.306], ["Si", 0.125, 0.625, 0.306], ["Si", 0.375, 0.875, 0.306], ["Si", 0.625, 0.125, 0.306], ["Si", 0.875, 0.375, 0.306], ["Si", 0.625, 0.625, 0.306], ["Si", 0.875, 0.875, 0.306], ["Si", 0.0, 0.0, 0.2623], ["Si", 0.25, 0.25, 0.2623], ["Si", 0.0, 0.5, 0.2623], ["Si", 0.25, 0.75, 0.2623], ["Si", 0.5, 0.0, 0.2623], ["Si", 0.75, 0.25, 0.2623], ["Si", 0.5, 0.5, 0.2623], ["Si", 0.75, 0.75, 0.2623], ["Si", 0.125, 0.375, 0.2186], ["Si", 0.375, 0.125, 0.2186], ["Si", 0.125, 0.875, 0.2186], ["Si", 0.375, 0.625, 0.2186], ["Si", 0.625, 0.375, 0.2186], ["Si", 0.875, 0.125, 0.2186], ["Si", 0.625, 0.875, 0.2186], ["Si", 0.875, 0.625, 0.2186], ["Si", 0.0, 0.25, 0.1748], ["Si", 0.25, 0.0, 0.1748], ["Si", 0.0, 0.75, 0.1748], ["Si", 0.25, 0.5, 0.1748], ["Si", 0.5, 0.25, 0.1748], ["Si", 0.75, 0.0, 0.1748], ["Si", 0.5, 0.75, 0.1748], ["Si", 0.75, 0.5, 0.1748], ["Si", 0.125, 0.125, 0.1311], ["Si", 0.375, 0.375, 0.1311], ["Si", 0.125, 0.625, 0.1311], ["Si", 0.375, 0.875, 0.1311], ["Si", 0.625, 0.125, 0.1311], ["Si", 0.875, 0.375, 0.1311], ["Si", 0.625, 0.625, 0.1311], ["Si", 0.875, 0.875, 0.1311], ["Si", 0.0002, 0.9972, 0.0842], ["Si", 0.2477, 0.2545, 0.0871], ["Si", 0.9978, 0.5033, 0.0863], ["Si", 0.2498, 0.7563, 0.0873], ["Si", 0.4934, 0.0055, 0.0864], ["Si", 0.7497, 0.2507, 0.0851], ["Si", 0.5026, 0.4961, 0.0869], ["Si", 0.7522, 0.7535, 0.0865], ["Si", 0.1311, 0.3866, 0.0425], ["Si", 0.3722, 0.1373, 0.0417], ["Si", 0.1381, 0.8843, 0.0396], ["Si", 0.3733, 0.625, 0.0465], ["Si", 0.6309, 0.3786, 0.0402], ["Si", 0.8828, 0.1348, 0.0388], ["Si", 0.6231, 0.8814, 0.044], ["Si", 0.883, 0.6366, 0.0416], ["Si", 0.0313, 0.2431, 0.001], ["Si", 0.2387, 0.0361, 0.9929], ["Si", 0.0312, 0.742, 0.9978], ["Si", 0.2346, 0.5314, 0.9995], ["Si", 0.5069, 0.2483, 0.9969], ["Si", 0.6784, 0.0112, 0.987], ["Si", 0.5216, 0.7227, 0.0057], ["Si", 0.7426, 0.5274, 0.9993], ["O", 0.2556, 0.5893, 0.7504], ["O", 0.2191, 0.0954, 0.7397], ["O", 0.9745, 0.4459, 0.6675], ["O", 0.2584, 0.2795, 0.4803], ["Al", 0.3949, 0.332, 0.5097], ["Al", 0.0221, 0.5449, 0.8485], ["Al", 0.5353, 0.0783, 0.5377], ["O", 0.7837, 0.4481, 0.6016], ["O", 0.9541, 0.0234, 0.801], ["O", 0.1752, 0.5785, 0.8251], ["Ga", 0.9091, 0.1139, 0.5093], ["Al", 0.9449, 0.753, 0.5866], ["O", 0.0061, 0.8272, 0.6364], ["Al", 0.0806, 0.8025, 0.9053], ["O", 0.9027, 0.0591, 0.5691], ["O", 0.1973, 0.7182, 0.4759], ["O", 0.1284, 0.1383, 0.9847], ["O", 0.4867, 0.8241, 0.8819], ["Ga", 0.5032, 0.1694, 0.6297], ["Ga", 0.2041, 0.9225, 0.7244], ["O", 0.5166, 0.6662, 0.7346], ["O", 0.0977, 0.2077, 0.6802], ["Al", 0.897, 0.0812, 0.7516], ["Ga", 0.4866, 0.8339, 0.7482], ["Ga", 0.7546, 0.6176, 0.6216], ["O", 0.2854, 0.3924, 0.5458], ["O", 0.8156, 0.0891, 0.9865], ["Al", 0.4161, 0.4365, 0.9217], ["O", 0.8828, 0.741, 0.7989], ["O", 0.0377, 0.2235, 0.53], ["O", 0.5513, 0.3421, 0.634], ["O", 0.7184, 0.7814, 0.4944], ["O", 0.0687, 0.4632, 0.4829], ["O", 0.6295, 0.6265, 0.9903], ["O", 0.5176, 0.007, 0.488], ["Al", 0.4139, 0.5451, 0.7462], ["O", 0.7437, 0.0899, 0.7355], ["O", 0.456, 0.4469, 0.4778], ["O", 0.4011, 0.5809, 0.8867], ["O", 0.9964, 0.8086, 0.9531], ["O", 0.7927, 0.4957, 0.9513], ["O", 0.1858, 0.3037, 0.7978], ["Al", 0.6073, 0.2969, 0.8748], ["Al", 0.9553, 0.4375, 0.6063], ["Al", 0.4818, 0.5004, 0.8448], ["O", 0.5367, 0.9221, 0.8006], ["O", 0.303, 0.493, 0.956], ["Al", 0.725, 0.5457, 0.9044], ["O", 0.3329, 0.0802, 0.8472], ["Al", 0.3763, 0.7239, 0.9109], ["Al", 0.0008, 0.606, 0.6699], ["O", 0.2393, 0.3918, 0.6333], ["O", 0.9404, 0.6089, 0.6152], ["Al", 0.9528, 0.2846, 0.6773], ["O", 0.3067, 0.8434, 0.6201], ["O", 0.9314, 0.9348, 0.724], ["O", 0.3716, 0.8654, 0.4438], ["Al", 0.9473, 0.0108, 0.8596], ["Al", 0.6077, 0.8155, 0.9206], ["Al", 0.4895, 0.4887, 0.6481], ["O", 0.6318, 0.3955, 0.8243], ["Al", 0.2286, 0.6997, 0.7923], ["Al", 0.5026, 0.7821, 0.8293], ["O", 0.6759, 0.9415, 0.9419], ["O", 0.635, 0.8471, 0.7148], ["O", 0.614, 0.3356, 0.7406], ["O", 0.6214, 0.5829, 0.6589], ["Al", 0.382, 0.7165, 0.5873], ["O", 0.1212, 0.1228, 0.4411], ["O", 0.4797, 0.7612, 0.9556], ["Al", 0.1315, 0.3649, 0.5216], ["Al", 0.6575, 0.8095, 0.5457], ["O", 0.9607, 0.2222, 0.7383], ["O", 0.4329, 0.4447, 0.7903], ["O", 0.998, 0.6921, 0.874], ["O", 0.714, 0.709, 0.9007], ["O", 0.1268, 0.6291, 0.9861], ["Al", 0.7125, 0.3172, 0.6235], ["O", 0.7848, 0.2781, 0.674], ["O", 0.5865, 0.458, 0.8973], ["O", 0.5646, 0.1883, 0.8336], ["O", 0.4013, 0.4744, 0.6956], ["O", 0.1586, 0.3928, 0.7274], ["O", 0.0227, 0.7781, 0.5422], ["O", 0.1769, 0.2006, 0.8906], ["Ga", 0.7049, 0.5386, 0.8057], ["Al", 0.5351, 0.3023, 0.787], ["Al", 0.8441, 0.7391, 0.861], ["O", 0.5758, 0.1108, 0.6834], ["Ga", 0.2322, 0.4835, 0.6843], ["O", 0.9558, 0.268, 0.6161], ["O", 0.8777, 0.3695, 0.4447], ["Al", 0.2439, 0.5009, 0.5856], ["O", 0.1451, 0.8331, 0.7763], ["Ga", 0.9798, 0.8631, 0.7782], ["O", 0.2474, 0.656, 0.5621], ["O", 0.4045, 0.3521, 0.8682], ["Al", 0.0276, 0.1594, 0.5822], ["O", 0.0923, 0.9546, 0.8789], ["O", 0.2541, 0.9086, 0.5392], ["O", 0.9905, 0.504, 0.7899], ["O", 0.2337, 0.7749, 0.9057], ["O", 0.6166, 0.6129, 0.4482], ["Al", 0.2285, 0.0409, 0.8928], ["O", 0.5004, 0.2305, 0.5291], ["O", 0.8427, 0.8967, 0.8661], ["O", 0.9561, 0.9844, 0.4771], ["O", 0.9616, 0.2759, 0.9538], ["O", 0.4372, 0.0624, 0.5878], ["Al", 0.6792, 0.9892, 0.6952], ["O", 0.8004, 0.716, 0.6741], ["Al", 0.1289, 0.2336, 0.7395], ["O", 0.7834, 0.968, 0.6508], ["O", 0.5735, 0.6355, 0.8247], ["O", 0.1625, 0.625, 0.6593], ["O", 0.6755, 0.1699, 0.6036], ["Al", 0.7614, 0.0346, 0.5963], ["O", 0.361, 0.1708, 0.6674], ["Al", 0.8316, 0.1807, 0.9351], ["O", 0.752, 0.5845, 0.7504], ["O", 0.5837, 0.1234, 0.9846], ["O", 0.1768, 0.1067, 0.5998], ["Al", 0.156, 0.4645, 0.7802], ["O", 0.7766, 0.7501, 0.583], ["O", 0.8132, 0.5618, 0.8524], ["Al", 0.9097, 0.6171, 0.7616], ["O", 0.2839, 0.0066, 0.9441], ["O", 0.0807, 0.4489, 0.5711], ["Al", 0.8907, 0.8545, 0.675], ["Al", 0.4702, 0.0686, 0.8153], ["O", 0.5199, 0.7553, 0.565], ["O", 0.4621, 0.3091, 0.9526], ["O", 0.9284, 0.1475, 0.8891], ["Al", 0.378, 0.1054, 0.7202], ["O", 0.7741, 0.1879, 0.4859], ["O", 0.7062, 0.239, 0.9115], ["Ga", 0.1799, 0.8044, 0.6582], ["Ga", 0.2193, 0.2258, 0.6414], ["Al", 0.6657, 0.6753, 0.707], ["O", 0.3842, 0.941, 0.7218], ["Ga", 0.2758, 0.2543, 0.8451], ["Al", 0.2916, 0.9818, 0.5854], ["O", 0.4465, 0.1641, 0.7674], ["O", 0.6621, 0.9733, 0.5571], ["O", 0.991, 0.6783, 0.7197], ["O", 0.3749, 0.7594, 0.7967], ["Al", 0.6771, 0.2242, 0.7112], ["Al", 0.1751, 0.7708, 0.5284], ["O", 0.0301, 0.4117, 0.8769], ["O", 0.3934, 0.5656, 0.6122], ["Al", 0.0351, 0.273, 0.9003]]}, "structure_after_r2scan": {"lattice_angstrom": [[10.88, 0.0, 0.0], [0.0, 10.88, 0.0], [0.0, 0.0, 31.112]], "sites_fractional": [["Si", 0.0199, 0.016, 0.4313], ["Si", 0.2244, 0.2265, 0.4325], ["Si", 0.9914, 0.4652, 0.4388], ["Si", 0.2658, 0.7637, 0.4336], ["Si", 0.4744, 0.9704, 0.4399], ["Si", 0.7814, 0.2571, 0.4384], ["Si", 0.5164, 0.5065, 0.4367], ["Si", 0.7122, 0.7262, 0.4461], ["Si", 0.124, 0.3719, 0.3896], ["Si", 0.3789, 0.121, 0.3956], ["Si", 0.1263, 0.8703, 0.391], ["Si", 0.3759, 0.6178, 0.3936], ["Si", 0.6294, 0.3649, 0.3965], ["Si", 0.8757, 0.1212, 0.3899], ["Si", 0.6232, 0.8699, 0.3969], ["Si", 0.8767, 0.6268, 0.4038], ["Si", 0.9984, 0.2482, 0.3471], ["Si", 0.2511, 0.0011, 0.3494], ["Si", 0.9938, 0.7448, 0.3517], ["Si", 0.2504, 0.4996, 0.3489], ["Si", 0.501, 0.2481, 0.351], ["Si", 0.7449, 0.9944, 0.3503], ["Si", 0.4993, 0.7482, 0.3503], ["Si", 0.7539, 0.5007, 0.3535], ["Si", 0.125, 0.125, 0.306], ["Si", 0.375, 0.375, 0.306], ["Si", 0.125, 0.625, 0.306], ["Si", 0.375, 0.875, 0.306], ["Si", 0.625, 0.125, 0.306], ["Si", 0.875, 0.375, 0.306], ["Si", 0.625, 0.625, 0.306], ["Si", 0.875, 0.875, 0.306], ["Si", 0.0, 0.0, 0.2623], ["Si", 0.25, 0.25, 0.2623], ["Si", 0.0, 0.5, 0.2623], ["Si", 0.25, 0.75, 0.2623], ["Si", 0.5, 0.0, 0.2623], ["Si", 0.75, 0.25, 0.2623], ["Si", 0.5, 0.5, 0.2623], ["Si", 0.75, 0.75, 0.2623], ["Si", 0.125, 0.375, 0.2186], ["Si", 0.375, 0.125, 0.2186], ["Si", 0.125, 0.875, 0.2186], ["Si", 0.375, 0.625, 0.2186], ["Si", 0.625, 0.375, 0.2186], ["Si", 0.875, 0.125, 0.2186], ["Si", 0.625, 0.875, 0.2186], ["Si", 0.875, 0.625, 0.2186], ["Si", 0.0, 0.25, 0.1748], ["Si", 0.25, 0.0, 0.1748], ["Si", 0.0, 0.75, 0.1748], ["Si", 0.25, 0.5, 0.1748], ["Si", 0.5, 0.25, 0.1748], ["Si", 0.75, 0.0, 0.1748], ["Si", 0.5, 0.75, 0.1748], ["Si", 0.75, 0.5, 0.1748], ["Si", 0.125, 0.125, 0.1311], ["Si", 0.375, 0.375, 0.1311], ["Si", 0.125, 0.625, 0.1311], ["Si", 0.375, 0.875, 0.1311], ["Si", 0.625, 0.125, 0.1311], ["Si", 0.875, 0.375, 0.1311], ["Si", 0.625, 0.625, 0.1311], ["Si", 0.875, 0.875, 0.1311], ["Si", 0.999, 0.9975, 0.0844], ["Si", 0.2471, 0.2542, 0.0872], ["Si", 0.9981, 0.5034, 0.0866], ["Si", 0.2492, 0.7565, 0.0879], ["Si", 0.4931, 0.0056, 0.0869], ["Si", 0.7479, 0.2501, 0.0855], ["Si", 0.5028, 0.4956, 0.0872], ["Si", 0.7531, 0.7525, 0.087], ["Si", 0.1315, 0.3877, 0.0426], ["Si", 0.3713, 0.1361, 0.0421], ["Si", 0.1368, 0.8842, 0.0403], ["Si", 0.3741, 0.6263, 0.0473], ["Si", 0.6295, 0.3764, 0.0403], ["Si", 0.8813, 0.136, 0.0404], ["Si", 0.6235, 0.8813, 0.0452], ["Si", 0.8832, 0.6359, 0.0418], ["Si", 0.03, 0.2424, 0.0022], ["Si", 0.2364, 0.0354, 0.9944], ["Si", 0.0315, 0.7415, 0.9988], ["Si", 0.2365, 0.533, 0.0005], ["Si", 0.5058, 0.2455, 0.9974], ["Si", 0.6779, 0.0094, 0.9883], ["Si", 0.5232, 0.7224, 0.0069], ["Si", 0.7426, 0.5255, 0.0006], ["O", 0.2561, 0.59, 0.7516], ["O", 0.2205, 0.0938, 0.7389], ["O", 0.9756, 0.4465, 0.6681], ["O", 0.2563, 0.2805, 0.4807], ["Al", 0.3938, 0.3312, 0.5097], ["Al", 0.0227, 0.5424, 0.8491], ["Al", 0.5308, 0.0763, 0.5372], ["O", 0.783, 0.4498, 0.6032], ["O", 0.9507, 0.0202, 0.8015], ["O", 0.1748, 0.5783, 0.8258], ["Ga", 0.908, 0.1157, 0.5075], ["Al", 0.9446, 0.7535, 0.5868], ["O", 0.0061, 0.8262, 0.6381], ["Al", 0.0812, 0.7998, 0.906], ["O", 0.8991, 0.0607, 0.5693], ["O", 0.1972, 0.7173, 0.4758], ["O", 0.1255, 0.1364, 0.9859], ["O", 0.4893, 0.8232, 0.883], ["Ga", 0.5018, 0.1713, 0.6287], ["Ga", 0.2058, 0.9234, 0.7243], ["O", 0.5163, 0.6658, 0.7357], ["O", 0.0962, 0.2085, 0.68], ["Al", 0.8954, 0.0807, 0.7521], ["Ga", 0.4876, 0.8333, 0.7489], ["Ga", 0.7524, 0.6189, 0.6216], ["O", 0.2848, 0.3924, 0.546], ["O", 0.8137, 0.09, 0.9875], ["Al", 0.4152, 0.4362, 0.9226], ["O", 0.8868, 0.7379, 0.8], ["O", 0.0356, 0.225, 0.5301], ["O", 0.5515, 0.3435, 0.6355], ["O", 0.7183, 0.7806, 0.4947], ["O", 0.0662, 0.4658, 0.4835], ["O", 0.6302, 0.6255, 0.9914], ["O", 0.5158, 0.0092, 0.4876], ["Al", 0.4132, 0.5443, 0.7465], ["O", 0.7423, 0.0899, 0.7359], ["O", 0.46, 0.4443, 0.4788], ["O", 0.4007, 0.5813, 0.8867], ["O", 0.9971, 0.8068, 0.9536], ["O", 0.7922, 0.4929, 0.9525], ["O", 0.1871, 0.3029, 0.7989], ["Al", 0.6031, 0.2961, 0.8764], ["Al", 0.9552, 0.439, 0.6062], ["Al", 0.4809, 0.4999, 0.8454], ["O", 0.537, 0.9218, 0.8014], ["O", 0.3049, 0.4978, 0.9564], ["Al", 0.725, 0.5422, 0.9055], ["O", 0.3316, 0.0786, 0.8483], ["Al", 0.3772, 0.7232, 0.9119], ["Al", 0.9982, 0.6072, 0.6705], ["O", 0.238, 0.3916, 0.6333], ["O", 0.9405, 0.6102, 0.6157], ["Al", 0.9514, 0.2854, 0.677], ["O", 0.3039, 0.8429, 0.6214], ["O", 0.9294, 0.9342, 0.7242], ["O", 0.3712, 0.8641, 0.4465], ["Al", 0.9442, 0.0078, 0.8602], ["Al", 0.61, 0.8131, 0.9216], ["Al", 0.4881, 0.4904, 0.648], ["O", 0.6277, 0.3957, 0.8259], ["Al", 0.2286, 0.7002, 0.7932], ["Al", 0.5031, 0.7817, 0.8303], ["O", 0.6797, 0.9378, 0.9434], ["O", 0.6361, 0.847, 0.7158], ["O", 0.6156, 0.335, 0.7428], ["O", 0.6193, 0.5852, 0.6595], ["Al", 0.3793, 0.7176, 0.5869], ["O", 0.1204, 0.1232, 0.4431], ["O", 0.4807, 0.7592, 0.9564], ["Al", 0.1325, 0.3643, 0.52], ["Al", 0.6562, 0.8094, 0.5451], ["O", 0.9617, 0.2205, 0.7392], ["O", 0.4307, 0.4446, 0.791], ["O", 0.9978, 0.6881, 0.8754], ["O", 0.7156, 0.7054, 0.902], ["O", 0.1282, 0.6298, 0.9869], ["Al", 0.7125, 0.3176, 0.624], ["O", 0.7837, 0.2783, 0.675], ["O", 0.5848, 0.457, 0.8989], ["O", 0.5603, 0.1884, 0.8349], ["O", 0.4001, 0.4759, 0.6958], ["O", 0.1627, 0.3912, 0.728], ["O", 0.0263, 0.7851, 0.544], ["O", 0.1747, 0.1972, 0.8915], ["Ga", 0.7034, 0.5365, 0.8063], ["Al", 0.5329, 0.3013, 0.7881], ["Al", 0.8444, 0.7353, 0.8618], ["O", 0.5697, 0.1109, 0.6854], ["Ga", 0.231, 0.4826, 0.6838], ["O", 0.9537, 0.2694, 0.6163], ["O", 0.8764, 0.3704, 0.4469], ["Al", 0.2418, 0.5007, 0.5847], ["O", 0.1461, 0.8345, 0.7758], ["Ga", 0.9793, 0.861, 0.7776], ["O", 0.2449, 0.6559, 0.5626], ["O", 0.4019, 0.3518, 0.8694], ["Al", 0.0238, 0.1603, 0.5815], ["O", 0.0896, 0.9522, 0.8794], ["O", 0.2617, 0.9023, 0.5405], ["O", 0.9919, 0.501, 0.7906], ["O", 0.2354, 0.7773, 0.9054], ["O", 0.6159, 0.6115, 0.4507], ["Al", 0.2268, 0.0372, 0.8937], ["O", 0.4946, 0.23, 0.5334], ["O", 0.8408, 0.8926, 0.8668], ["O", 0.9578, 0.9837, 0.4777], ["O", 0.9609, 0.2738, 0.9544], ["O", 0.4353, 0.0592, 0.5893], ["Al", 0.6763, 0.99, 0.6955], ["O", 0.801, 0.7147, 0.675], ["Al", 0.1292, 0.2319, 0.7387], ["O", 0.7799, 0.9675, 0.6512], ["O", 0.5737, 0.6351, 0.8254], ["O", 0.1611, 0.627, 0.6612], ["O", 0.6743, 0.169, 0.6059], ["Al", 0.7586, 0.0342, 0.5958], ["O", 0.3592, 0.1722, 0.6671], ["Al", 0.8303, 0.1799, 0.936], ["O", 0.7516, 0.585, 0.7516], ["O", 0.5815, 0.1203, 0.9841], ["O", 0.1732, 0.105, 0.6], ["Al", 0.1583, 0.463, 0.7807], ["O", 0.7766, 0.7522, 0.5838], ["O", 0.8122, 0.5582, 0.8529], ["Al", 0.9105, 0.6136, 0.7624], ["O", 0.2813, 0.0062, 0.9453], ["O", 0.0804, 0.449, 0.5714], ["Al", 0.8868, 0.8555, 0.675], ["Al", 0.4683, 0.0677, 0.8159], ["O", 0.5216, 0.7541, 0.5674], ["O", 0.4593, 0.3073, 0.9532], ["O", 0.9257, 0.1448, 0.8898], ["Al", 0.3836, 0.1048, 0.719], ["O", 0.771, 0.1891, 0.486], ["O", 0.7053, 0.2382, 0.9119], ["Ga", 0.1779, 0.8037, 0.6591], ["Ga", 0.2173, 0.2256, 0.6408], ["Al", 0.6653, 0.6747, 0.7076], ["O", 0.3843, 0.9391, 0.7223], ["Ga", 0.2739, 0.2528, 0.8466], ["Al", 0.2897, 0.9812, 0.586], ["O", 0.446, 0.1624, 0.7678], ["O", 0.6571, 0.9729, 0.5579], ["O", 0.991, 0.6767, 0.7209], ["O", 0.3744, 0.7602, 0.7982], ["Al", 0.6749, 0.2248, 0.7119], ["Al", 0.1758, 0.7704, 0.5275], ["O", 0.0311, 0.4088, 0.8773], ["O", 0.3903, 0.5672, 0.6129], ["Al", 0.0328, 0.27, 0.9008]]}, "definitions": "The barrier for holes is the channel's valence edge less the insulator's, and that for electrons is the insulator's conduction edge less the channel's. By our own rule, the glass's valence edge passes over one filled level for every 20 anions, which in oxides usually puts it 0.2 to 0.7 eV under the highest, and with nitrogen can put it further. Its conduction edge passes over up to as many empty levels that are spread over fewer than ten atoms.", "run_times": ["r²SCAN and HSE06 on the channel's crystal in our DFT code (8 atoms): 26 s on 16 vCPUs (Intel Xeon).", "melt, quench and vibrations of the glass with PET-MAD, 6 runs (125 atoms): 2,874 to 4,564 s each on 4 vCPUs (AMD EPYC).", "r²SCAN relaxation of the glass in our DFT code, 6 runs (125 atoms): 117 to 201 s each on 16 vCPUs (AMD EPYC).", "levels of the glass in our DFT code, once with HSE06 and twice with dielectric-dependent PBE0, 6 runs (125 atoms): 174 to 413 s each on 16 vCPUs (AMD EPYC, Intel Xeon).", "melt and quench of the insulator on the channel with PET-MAD, 10 runs (239 atoms): 828 to 1,160 s each on 16 vCPUs (AMD EPYC, Intel Xeon).", "r²SCAN relaxation of the stack in our DFT code, 10 runs (239 atoms): 98 to 275 s each on 16 vCPUs (AMD EPYC, Intel Xeon)."]}